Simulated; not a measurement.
{"formula": "YAuOSe", "space_group": "Cmme", "property": "spin–orbit splittings at the band edges", "method": {"name": "r²SCAN with spin–orbit coupling", "program": "dft", "known_error": "In our tests on 11 semiconductors with no atom heavier than tellurium, r²SCAN's split-off energies were typically 5% under the measured ones (in Carrier and Wei, arXiv:cond-mat/0403409), while its gaps are usually too narrow, and its spin splittings have had only one test against measurement (Sakano et al., arXiv:1205.3005)."}, "notes": ["The bands, and so the gap, were made self-consistent with spin–orbit coupling, with no atom moved.", "The crystal has an inversion, which with time reversal keeps every level twofold, so no band's spins are split.", "Coordinates of k are in the reciprocal axes of the conventional cell.", "The remaining notes are on the crystal's structure and ground state.", "With spin–orbit coupling a gap in r²SCAN is usually too narrow, so it needn't be nearer the real one than the gap without."], "caution": "The crystal's structure or ground state is in some doubt; see the notes after the results.", "values": {"r²SCAN_gap_without_the_coupling_eV": 0.83, "r²SCAN_gap_with_the_coupling_eV": 0.67, "valence_top_at": "zone-boundary point k = (0, 1, 0)", "conduction_bottom_at": "near k = (0.85, 0, 0)", "valence_spin_splitting_meV": 0, "valence_spin_splitting_coefficient_α_eV_Å": 0, "conduction_spin_splitting_meV": 0, "conduction_spin_splitting_coefficient_α_eV_Å": 0}, "structure": {"cell": {"a": 5.588, "b": 5.62, "c": 9.58}, "sites": [["Y", "4g", 0, 0.25, 0.3865], ["Au", "4e", 0.25, 0.25, 0], ["O", "4b", 0.25, 0, 0.5], ["Se", "4g", 0, 0.25, 0.7799]], "relaxed_in": "r²SCAN", "starting_structure": "a calculated one from the Open Quantum Materials Database"}, "ground_state": {"method": "r²SCAN", "program": "dft", "energy_above_hull_meV_per_atom": 59, "magnetic_order": "none"}, "notes_on_the_results": {"notes": ["Without the coupling, neither edge is a threefold level that lies clear of the other bands, so no split-off energy is given.", "The remaining notes are on the crystal's structure and ground state.", "In our tests on compounds of Rh, Ir, Pd, Pt or Au with oxygen or a halogen, so narrow a gap in r²SCAN was typically 45 to 65% narrower than HSE06's, which may itself be too wide."]}, "run_times": {"this_property": ["r²SCAN+SOC single point with band energies (8 atoms, 100 k-points, with a search for the band edges over many further k-points): 10 s on 16 vCPUs (Intel Xeon)."]}}